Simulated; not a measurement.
{"formula": "NH4NaMnP2O7·3H2O", "space_group": "Cc", "property": "surface energy and band edges", "of": {"face": "(2 0 -1)", "terminations": ["2 H (out of H2MnO), with N (out of NH) at 0.60 Å, O (out of NaPO) at 0.73 Å, 2 H at 1.20 Å, O (out of HO) at 1.39 Å, P (out of HP) at 1.83 Å, H2MnO at 2.03 Å, half a plane of O at 2.21 Å, O (out of HO) at 2.48 Å, N (out of NH) at 2.68 Å, NaPO at 2.84 Å, HO2 (out of HO3) at 3.06 Å, 2 H at 3.28 Å, HO at 3.47 Å, O (out of HO) at 3.67 Å and HP at 3.89 Å beneath it as cut", "H (out of HO), with O (out of HO3) at 0.56 Å, H (out of NH) at 0.99 Å, H (out of HO) at 1.19 Å, half a plane of O at 1.45 Å, H (out of HP) at 1.85 Å, HO at 2.06 Å, H (out of HO) at 2.25 Å, HO3 at 2.65 Å, NaP (out of NaPO) at 2.86 Å, H (out of NH) at 3.07 Å, HO at 3.26 Å, 2 O at 3.52 Å, MnO (out of H2MnO) at 3.73 Å and HP at 3.91 Å beneath it as cut"]}, "method": {"name": "r²SCAN+U (U = 1.7 eV on Mn) on a slab", "program": "dft"}, "notes": ["The cut isn't flat, but goes round some atoms.", "The slab's two sides differ, so its energy and stress are their means, and any pair of numbers is in the order of the terminations.", "With a U, the d or f electrons at a face may have several states, and no other was sought.", "The slab is bare and stoichiometric. A learned potential (PET-OMat) chose its cut.", "The remaining notes are on the crystal's structure and ground state.", "In our tests on oxides of divalent Mn or Ni, the gap in r²SCAN with a U was mostly too narrow, by up to 1.8 eV.", "r²SCAN+U can choose the wrong magnetic order, or give one to a crystal that really has none."], "caution": "Some of these results are doubtful; see the notes after them.", "structure": {"cell": {"a": 10.067, "b": 16.268, "c": 5.575, "beta": 103.93}, "sites": [["Na", "4a", 0.0053, 0.0606, 0.0015], ["Mn", "4a", 0.0378, 0.2569, 0.7725], ["P", "4a", 0.3312, 0.3727, 0.9028], ["P", "4a", 0.3508, 0.2123, 0.6939], ["O", "4a", 0.1506, 0.1811, 0.0989], ["O", "4a", 0.1553, 0.0375, 0.7353], ["O", "4a", 0.1764, 0.3605, 0.8579], ["O", "4a", 0.1958, 0.2023, 0.5991], ["O", "4a", 0.3646, 0.4559, 0.8134], ["O", "4a", 0.3819, 0.3096, 0.7132], ["O", "4a", 0.405, 0.038, 0.2492], ["O", "4a", 0.403, 0.177, 0.9538], ["O", "4a", 0.4085, 0.3488, 0.1619], ["O", "4a", 0.4285, 0.1806, 0.5111], ["N", "4a", 0.1418, 0.4356, 0.3189], ["H", "4a", 0.0552, 0.4724, 0.2898], ["H", "4a", 0.1476, 0.4018, 0.4763], ["H", "4a", 0.1355, 0.3971, 0.1696], ["H", "4a", 0.1581, 0.0915, 0.6617], ["H", "4a", 0.1591, 0.1949, 0.2738], ["H", "4a", 0.2441, 0.1757, 0.08], ["H", "4a", 0.2279, 0.4728, 0.3381], ["H", "4a", 0.2429, 0.0119, 0.7349], ["H", "4a", 0.3958, 0.0691, 0.0966], ["H", "4a", 0.4133, 0.0831, 0.3698]], "relaxed_in": "r²SCAN+U (U = 1.7 eV on Mn)", "starting_structure": "a measured one from the Crystallography Open Database", "slab": {"atoms": 250, "thickness_A": 20.8, "surface_cell": {"a": 10.44, "b": 10.44, "gamma": 102.3}}}, "values": {"mean_surface_energy_J_per_m2": null, "ionisation_energy_eV": null, "electron_affinity_eV": null}, "ground_state": {"method": "r²SCAN+U", "program": "dft", "energy_above_hull_meV_per_atom": 0, "magnetic_order": "antiferromagnetic"}, "notes_on_the_results": {"notes": ["As cut, the slab has an electric field inside, from a polar cut or from charge that passes between its sides, and it wasn't relaxed. Another termination of this face needn't have one. Such a field tilts a slab's levels, and makes its energy depend on its thickness. So its figures are unreliable, and none is given as a value.", "The cut breaks 4.7 Mn–O (2.17 to 2.26 Å) and 3.8 Na–O (2.39 to 2.85 Å) bonds per nm², besides 9.4 H···O (1.82 to 2.18 Å) hydrogen bonds, for the two new faces together."], "on_the_method": {"known_error": "None applies, since it gives no value."}}, "run_times": {"this_property": ["The learned potential PET-OMat, first guess at the structure, which DFT may not use (50 atoms): 18 s on 4 vCPUs (Intel Xeon).", "The learned potential PET-OMat, screening and relaxations of candidate slabs, 10 runs: from 7 s (at most 96 atoms) to 39 min (at most 200 atoms, 13 faces) on 16 vCPUs, summing to 87 min.", "r²SCAN+U relaxation in a fixed cell, 2 runs (6 k-points, spin-polarised, cell with vacuum, 10 steps): 89 s (100 atoms) and 2.9 min (150 atoms) on 16 vCPUs (AMD EPYC).", "r²SCAN+U single point, 20 runs (spin-polarised): from 16 s (50 atoms, 24 k-points) to 14 min (150 atoms, 36 k-points, cell with vacuum) on 16 vCPUs, summing to 75 min.", "r²SCAN+U single point, 3 runs (250 atoms, spin-polarised, cell with vacuum): from 17 min to 25 min (both of those: 36 k-points) on 32 vCPUs, summing to 62 min.", "r²SCAN+U single point with band energies, 3 runs (spin-polarised): from 17 s (50 atoms, 16 k-points, bands at 1 k-point) to 3.5 min (150 atoms, 8 k-points, bands at 22 k-points, cell with vacuum) on 16 vCPUs (AMD EPYC), summing to 4.2 min.", "HSE06 single point, 2 runs (spin-polarised): 57 s (50 atoms, 16 k-points) and 3.5 min (100 atoms, 6 k-points, cell with vacuum) on 16 vCPUs (AMD EPYC).", "Together these used 80 vCPU-hours.", "These runs were for 7 cuts of its faces together."]}}